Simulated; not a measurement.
{"material": "amorphous SiO₂/largely crystalline HfO₂ with an oxide layer of 75% W and 25% Y", "family": "dipole layers between amorphous silica and largely crystalline hafnia", "design": {"dopant": "Y", "codopant": "W", "share": 75}, "added_cations_1e14_per_cm2": {"W": 5.44, "Y": 1.81}, "method": "Learned potentials made this structure. NEP89 quenched the two films, and PET-MAD relaxed them, and then, with every mass set to 25 u, melted the middle of the stack at 5000 K, held it at 3200 K for 4.5 ps, cooled it to 1400 K in 9 ps and then to 100 K, and relaxed it. r²SCAN at 500 eV (PAW, Γ point, dipole correction) then relaxed it for up to 12 steps, towards 0.12 eV/Å. Atoms tagged 0 stayed where the potentials put them, and those tagged 2 moved as one body. The undoped stacks' and crystalline oxides' values were calculated beforehand in the DFT code, with the same PAW files. A threshold shift is the vacuum step of a blank, which is the same stack with a layer of HfO₂, less this stack's.", "check_against_measurements": "This method missed its check: for six elements, differences between mean shifts were 0.32 V off, where 0.25 was allowed and predicting no change gives 0.44. That supports a large change's direction, and not its size. The other quantities are unchecked. No measured shift was compared for W. Measured with Y alone, in other stacks: −0.14 V for 0.1 nm of its oxide, and −0.22 V for 0.7 nm (Zheng et al., IEEE Transactions on Electron Devices, 2022).", "limits": "There is no silicon channel, gate metal or fixed charge, and the layer was put at the interface by hand. The potentials have no explicit long-range electrostatics. PET-MAD's energies favour large dipoles more than r²SCAN's do, so it probably exaggerates differences between layers. The slab's free faces can set its gap. The melt's height is fixed by an assumed volume for each oxide, which the added thickness mostly repeats.", "note": "This is one small glass. Its step scatters from glass to glass by 0.6 to 1.2 V, depending on the layer, so only the mean of many is a prediction. A state's shares are as the DFT code divides it among the atoms, and another division would give other shares.", "zero_of_the_shifts": "The blank only adds HfO₂ to HfO₂, which should shift nothing, yet its vacuum step lies 0.26 ± 0.05 V from that of the stack with no layer, for an unknown cause. So the zero of these shifts is unsure by about that much, and those from the blank were mostly more negative than the measured ones. This layer's mean shift is negative from the blank and positive from the stack with no layer, so the calculation doesn't show which way it moves a threshold.", "threshold_shift_of_all_cells_V": {"mean": -0.235, "standard_error": 0.076, "cells": 127, "mean_from_the_stack_with_no_layer": 0.027}, "r2SCAN": {"vacuum_step_hafnia_less_silica_eV": -1.942, "slab_gap_eV": 3.267, "highest_filled_state_shares": {"Si": 0.0, "O": 0.95, "Hf": 0.04, "W": 0.01, "Y": 0.0}, "lowest_empty_state_shares": {"Si": 0.0, "O": 0.4, "Hf": 0.06, "W": 0.53, "Y": 0.01}, "threshold_shift_V": 0.398, "largest_force_left_eV_per_angstrom": 0.115, "dopants": {"W": {"effective_coordination_number": 4.53, "oxygen_bond_angstrom": 1.836, "share_of_its_oxygens_on_Si": 0.0, "share_of_its_oxygens_on_Hf": 0.56}, "Y": {"effective_coordination_number": 6.27, "oxygen_bond_angstrom": 2.323, "share_of_its_oxygens_on_Si": 0.0, "share_of_its_oxygens_on_Hf": 0.62}}, "Si_O_Si_bridges": 48, "oxygens_on_one_Si": 0, "O_O_bonds": 0}, "structure_from_the_learned_potentials": {"cell_angstrom": [10.5, 10.5, 30.0], "elements": "Si O Si Si Si O O O O Si O O Si O O O O O Si O O Si O O Si Si O Si O Si O O O O Si O O Si O Si O O O Si Si O Si Si Si O Si O O O Si O O O O O O O O Si O O O O O Si O O Hf O Hf O O O O O O Hf O O O Hf Hf O Hf O O Hf Hf Hf O O Hf O Hf O O Hf Hf Hf O Hf O O O Hf O O Hf Hf Hf O O O O O O Hf O O Hf O O O O O O O O O O Hf O O Hf Hf O O O O O W O O O O O O Y W O O O O Y O O O O W W O O O W W O O O", "tags": "00001001110001000001110011011001110110111000011011000011100110111100100022121212221221212222211121112112212222112212212112211122222111111211111111111111111111111111111111111", "positions_angstrom": [[8.664, 9.329, 6.047], [10.185, 8.838, 5.986], [7.684, 6.596, 5.9], [7.259, 2.282, 8.326], [7.854, 8.846, 11.448], [2.057, 10.131, 5.968], [5.978, 1.662, 7.532], [2.691, 5.492, 11.059], [4.807, 9.445, 10.056], [2.797, 2.38, 8.887], [9.453, 3.037, 5.053], [3.985, 9.291, 7.443], [4.941, 5.082, 6.073], [10.109, 10.402, 9.224], [10.035, 4.465, 7.302], [1.264, 8.725, 8.032], [8.048, 9.364, 7.567], [1.68, 3.224, 8.1], [7.469, 8.053, 8.367], [3.61, 9.718, 12.398], [3.58, 7.293, 9.279], [2.029, 9.896, 12.022], [6.226, 5.941, 5.557], [8.746, 0.332, 5.437], [5.27, 4.35, 8.983], [3.947, 6.364, 10.575], [8.416, 2.32, 7.211], [9.151, 0.758, 10.229], [4.171, 3.18, 9.116], [5.539, 1.998, 5.987], [4.389, 0.881, 5.716], [0.368, 6.157, 12.124], [0.084, 7.982, 10.264], [7.851, 1.401, 9.528], [3.386, 0.126, 6.758], [2.225, 2.019, 10.336], [0.509, 4.903, 9.766], [2.026, 5.938, 5.921], [8.577, 10.292, 11.379], [4.826, 8.938, 11.614], [6.761, 3.712, 8.905], [6.88, 1.986, 5.064], [7.811, 8.13, 5.299], [4.512, 8.522, 8.745], [0.859, 4.606, 8.216], [10.084, 1.898, 10.89], [1.086, 2.105, 11.463], [1.22, 8.806, 6.41], [1.156, 5.043, 11.26], [5.164, 5.347, 10.24], [9.922, 4.499, 5.674], [8.8, 5.603, 5.278], [1.813, 5.718, 7.522], [5.887, 7.891, 8.226], [10.468, 7.704, 11.874], [1.104, 3.618, 12.057], [6.376, 9.055, 12.113], [4.932, 5.23, 7.677], [3.539, 5.602, 5.455], [1.91, 9.798, 10.393], [6.366, 7.007, 15.438], [0.9, 5.006, 5.157], [3.374, 5.245, 15.28], [0.715, 9.229, 9.446], [7.766, 8.196, 9.946], [8.906, 7.92, 12.286], [4.967, 3.49, 5.763], [1.839, 7.519, 5.668], [4.348, 3.099, 16.286], [8.409, 1.913, 5.64], [7.998, 6.759, 7.515], [3.024, 1.074, 8.001], [6.186, 5.254, 23.421], [7.298, 3.504, 23.13], [4.561, 10.362, 20.859], [10.019, 0.002, 22.933], [3.396, 5.306, 21.247], [7.628, 1.755, 24.944], [9.88, 2.056, 17.008], [4.819, 1.752, 24.896], [10.018, 3.497, 22.929], [3.522, 0.001, 24.519], [5.633, 1.744, 21.232], [2.05, 0.001, 23.127], [7.299, 0.006, 23.131], [1.761, 8.989, 19.466], [0.934, 1.751, 23.41], [5.974, 5.402, 21.1], [0.936, 8.751, 23.412], [2.377, 8.752, 24.942], [2.377, 1.754, 24.936], [8.774, 3.501, 24.517], [0.936, 5.25, 23.411], [9.784, 3.533, 20.819], [6.066, 3.492, 19.368], [8.647, 5.16, 21.242], [6.187, 8.756, 23.419], [6.386, 1.506, 15.399], [9.96, 6.746, 20.69], [8.011, 3.62, 16.115], [4.77, 0.004, 22.936], [4.541, 6.955, 20.699], [2.122, 5.12, 19.618], [8.773, 0.004, 24.519], [7.63, 5.252, 24.947], [1.742, 1.826, 19.163], [10.071, 1.752, 24.889], [4.82, 5.253, 24.895], [2.048, 7.001, 23.129], [6.183, 1.755, 23.42], [7.594, 1.182, 17.7], [3.522, 7.873, 16.033], [3.522, 7.0, 24.521], [3.52, 3.501, 24.52], [9.875, 0.208, 20.878], [10.017, 7.0, 22.929], [4.82, 8.751, 24.892], [3.337, 8.592, 20.734], [2.377, 5.251, 24.941], [0.49, 0.123, 19.187], [8.504, 3.433, 19.112], [8.776, 7.002, 24.52], [7.63, 8.758, 24.946], [0.635, 1.826, 21.241], [4.711, 3.687, 20.837], [0.784, 3.746, 15.422], [4.769, 7.002, 22.936], [10.072, 5.25, 24.886], [4.769, 3.502, 22.937], [2.049, 3.503, 23.124], [10.072, 8.747, 24.888], [1.364, 10.201, 15.462], [0.31, 8.824, 21.128], [5.856, 10.48, 19.319], [2.845, 0.565, 20.308], [7.162, 1.75, 19.581], [0.706, 5.143, 21.278], [7.298, 7.005, 23.136], [7.453, 5.166, 19.488], [0.672, 1.599, 15.524], [5.907, 8.718, 21.284], [8.169, 10.176, 19.986], [6.86, 5.963, 17.796], [0.627, 3.556, 19.255], [1.276, 7.003, 19.659], [6.98, 8.799, 19.385], [3.862, 6.018, 18.938], [8.558, 1.856, 21.069], [7.702, 8.599, 17.742], [1.266, 8.444, 17.495], [3.167, 3.214, 19.7], [9.187, 6.138, 16.098], [4.834, 6.262, 16.898], [8.106, 1.882, 16.081], [9.245, 1.317, 14.745], [2.605, 2.276, 14.789], [5.457, 7.871, 18.972], [1.043, 8.72, 12.599], [9.923, 4.372, 17.294], [7.993, 7.531, 20.22], [9.458, 5.838, 18.947], [4.727, 1.795, 13.331], [1.973, 4.783, 17.508], [2.554, 9.266, 16.522], [4.513, 1.625, 15.015], [1.945, 2.024, 17.204], [3.177, 9.914, 18.087], [8.551, 8.656, 15.218], [7.934, 7.398, 16.2], [2.569, 3.878, 16.017], [1.447, 0.872, 12.497], [4.445, 7.364, 11.734], [3.961, 10.498, 15.506]]}, "structure_after_r2SCAN": {"cell_angstrom": [10.5, 10.5, 30.0], "elements": "Si O Si Si Si O O O O Si O O Si O O O O O Si O O Si O O Si Si O Si O Si O O O O Si O O Si O Si O O O Si Si O Si Si Si O Si O O O Si O O O O O O O O Si O O O O O Si O O Hf O Hf O O O O O O Hf O O O Hf Hf O Hf O O Hf Hf Hf O O Hf O Hf O O Hf Hf Hf O Hf O O O Hf O O Hf Hf Hf O O O O O O Hf O O Hf O O O O O O O O O O Hf O O Hf Hf O O O O O W O O O O O O Y W O O O O Y O O O O W W O O O W W O O O", "tags": "00001001110001000001110011011001110110111000011011000011100110111100100022121212221221212222211121112112212222112212212112211122222111111211111111111111111111111111111111111", "positions_angstrom": [[8.664, 9.329, 6.047], [10.185, 8.838, 5.986], [7.684, 6.596, 5.9], [7.259, 2.282, 8.326], [7.856, 8.827, 11.442], [2.057, 10.131, 5.968], [5.978, 1.662, 7.532], [2.69, 5.487, 11.036], [4.799, 9.445, 10.056], [2.808, 2.388, 8.876], [9.453, 3.037, 5.053], [3.985, 9.291, 7.443], [4.941, 5.082, 6.073], [10.091, 10.391, 9.209], [10.035, 4.465, 7.302], [1.264, 8.725, 8.032], [8.048, 9.364, 7.567], [1.68, 3.224, 8.1], [7.469, 8.053, 8.367], [3.618, 9.727, 12.394], [3.574, 7.298, 9.276], [2.04, 9.923, 12.034], [6.226, 5.941, 5.557], [8.746, 0.332, 5.437], [5.277, 4.355, 8.982], [3.946, 6.365, 10.569], [8.416, 2.32, 7.211], [9.14, 0.74, 10.226], [4.178, 3.185, 9.108], [5.539, 1.998, 5.987], [4.389, 0.881, 5.716], [0.397, 6.178, 12.132], [0.11, 7.986, 10.265], [7.851, 1.402, 9.529], [3.386, 0.126, 6.758], [2.237, 2.034, 10.327], [0.498, 4.906, 9.765], [2.026, 5.938, 5.921], [8.573, 10.274, 11.377], [4.83, 8.941, 11.612], [6.765, 3.714, 8.898], [6.88, 1.986, 5.064], [7.811, 8.13, 5.299], [4.512, 8.522, 8.745], [0.859, 4.606, 8.216], [10.098, 1.858, 10.894], [1.09, 2.124, 11.434], [1.22, 8.806, 6.41], [1.154, 5.056, 11.252], [5.168, 5.355, 10.239], [9.922, 4.499, 5.674], [8.8, 5.603, 5.278], [1.813, 5.718, 7.522], [5.887, 7.891, 8.226], [10.479, 7.72, 11.872], [1.092, 3.626, 12.039], [6.379, 9.028, 12.106], [4.932, 5.23, 7.677], [3.539, 5.602, 5.455], [1.882, 9.852, 10.408], [7.199, 7.088, 14.976], [0.9, 5.006, 5.157], [4.178, 5.353, 14.788], [0.715, 9.24, 9.443], [7.768, 8.186, 9.941], [8.907, 7.889, 12.259], [4.967, 3.49, 5.763], [1.839, 7.519, 5.668], [5.159, 3.204, 15.787], [8.409, 1.913, 5.64], [7.998, 6.759, 7.515], [3.024, 1.074, 8.001], [6.953, 5.414, 22.949], [8.065, 3.664, 22.659], [5.347, 10.521, 20.382], [10.786, 0.162, 22.461], [4.177, 5.465, 20.791], [8.396, 1.915, 24.473], [10.68, 2.182, 16.494], [5.587, 1.912, 24.425], [10.785, 3.657, 22.457], [4.289, 0.161, 24.048], [6.412, 1.907, 20.755], [2.817, 0.161, 22.656], [8.066, 0.166, 22.66], [2.566, 9.157, 19.024], [1.701, 1.911, 22.938], [6.772, 5.564, 20.649], [1.703, 8.911, 22.941], [3.145, 8.912, 24.471], [3.144, 1.914, 24.464], [9.541, 3.662, 24.046], [1.703, 5.41, 22.939], [10.586, 3.687, 20.335], [6.865, 3.662, 18.9], [9.44, 5.311, 20.765], [6.954, 8.916, 22.947], [7.18, 1.726, 14.872], [10.77, 6.902, 20.215], [8.825, 3.805, 15.631], [5.537, 0.164, 22.465], [5.336, 7.098, 20.242], [2.928, 5.266, 19.146], [9.54, 0.164, 24.048], [8.398, 5.413, 24.475], [2.541, 1.972, 18.662], [10.839, 1.912, 24.418], [5.587, 5.413, 24.424], [2.815, 7.161, 22.657], [6.951, 1.915, 22.948], [8.363, 1.372, 17.212], [4.379, 7.987, 15.621], [4.29, 7.161, 24.049], [4.287, 3.661, 24.048], [10.665, 0.366, 20.401], [10.784, 7.16, 22.457], [5.587, 8.911, 24.421], [4.151, 8.741, 20.27], [3.144, 5.411, 24.47], [1.281, 0.28, 18.716], [9.306, 3.598, 18.631], [9.543, 7.162, 24.049], [8.397, 8.918, 24.475], [1.419, 1.985, 20.77], [5.5, 3.853, 20.36], [1.631, 3.838, 14.953], [5.536, 7.162, 22.464], [10.839, 5.41, 24.414], [5.536, 3.662, 22.466], [2.816, 3.663, 22.653], [10.839, 8.907, 24.417], [2.221, 10.328, 15.035], [1.115, 8.988, 20.667], [6.65, 10.634, 18.847], [3.611, 0.681, 19.843], [7.95, 1.909, 19.098], [1.498, 5.284, 20.804], [8.065, 7.165, 22.664], [8.258, 5.321, 19.033], [1.46, 1.709, 14.981], [6.709, 8.886, 20.816], [8.969, 10.331, 19.508], [7.707, 6.136, 17.33], [1.429, 3.697, 18.76], [2.112, 7.153, 19.217], [7.767, 8.945, 18.946], [4.734, 6.084, 18.495], [9.348, 2.017, 20.579], [8.5, 8.723, 17.314], [2.109, 8.568, 17.063], [3.952, 3.34, 19.264], [10.033, 6.285, 15.65], [5.662, 6.345, 16.418], [8.886, 2.063, 15.59], [10.002, 1.486, 14.251], [3.456, 2.37, 14.269], [6.25, 8.017, 18.515], [1.028, 8.767, 12.596], [10.738, 4.496, 16.812], [8.808, 7.684, 19.775], [10.29, 5.984, 18.483], [5.522, 1.619, 12.798], [2.858, 4.906, 17.043], [3.401, 9.383, 16.094], [5.304, 1.684, 14.486], [2.763, 2.152, 16.709], [4.006, 10.059, 17.647], [9.34, 8.808, 14.858], [8.74, 7.499, 15.786], [3.415, 3.974, 15.552], [1.545, 0.95, 12.526], [4.421, 7.374, 11.729], [4.84, 10.589, 15.112]]}, "run_times": ["melt and quench of 2 cells with the learned potential PET-MAD, 64 runs (173 atoms): 2,105 to 6,368 s each on 4 vCPUs (AMD EPYC, Intel Xeon).", "r²SCAN relaxation, 128 runs (173 atoms): 142 to 796 s each on 16 vCPUs (AMD EPYC, Intel Xeon).", "HSE06 single point, 4 runs (173 atoms): 520 to 941 s each on 16 vCPUs (AMD EPYC, Intel Xeon)."]}